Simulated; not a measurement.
{"material": "amorphous Si₆₅Ba₂₆Al₉ oxynitride with 65% N", "family": "silicate glasses and oxynitrides", "design": {"base": "Si", "second": "Al", "second_percent": 9, "third": "Ba", "third_percent": 26, "fourth": null, "fourth_percent": 0, "nitrogen": 65}, "nominal_atomic_percent": {"Al": 3.95, "Ba": 11.41, "N": 36.48, "O": 19.64, "Si": 28.52}, "method": "One cell of this glass, which learned potentials quenched from the melt and DFT then relaxed. One cell's values scatter about the glass's. Springs kept the hot anions from pairing. So fast a quench leaves more disorder than a real glass has, and the composition may really crystallise or unmix. VASP then calculated the cells in r²SCAN+rVV10 at one k-point, without spin. A cell counts as relaxed if no force is over 0.15 eV/Å. A learned potential proposes how the ions follow a strain or a field, and directions in which it slides are pinned. That can leave one cell's modulus a fifth too high. The moduli are Voigt's averages, an upper bound. Neighbours are counted within 1.32 times the cation's usual distance to its three nearest anions, and their means are over the cations. The mean bond length averages each kind of bond's median. The formation energy is from the elements' crystals and molecules, whose runs had their own cutoff and k-meshes, with no correction. The electrons' responses are plain r²SCAN's. The spectrum is of independent electrons on a finer mesh, with the empty bands raised by HSE06's shift. Tauc's line is fitted where α is 30,000 to 200,000 per cm, and no gap is given where it ends well below the cells' lowest transitions. The index is at 633 nm, from ε∞ in a finite field, with that spectrum's dispersion.", "check_against_measurements": {"summary": "Against measurements on dense films and bulk glasses of oxides and oxynitrides, this method's mean error, and its root-mean-square error in a change, were: density 1% low and 5% (45 cases); Young's modulus 18% low and 21% (29 cases); index 1% high and 3% (34 cases); dielectric constant κ 3% low and 37% (76 cases); Tauc gap 13% low and 23% (31 cases, and 1 with no value). Over amorphous materials of all sorts, they were 1% high and 2% for 50 bond lengths, and 1% high and 13% for 53 coordination numbers. No formation energy or thermal conductivity was compared.", "properties": {"density": {"bar": "met", "least_change_taken_as_resolved": "12%"}, "Young's modulus": {"bar": "missed, with an error in a change of 21% (23% among films), against a bar of 11% and 64% for predicting no change", "least_change_taken_as_resolved": "26%"}, "refractive index": {"bar": "missed, with an error in a change of 4.1% among films, against a bar of 3.5% and 19% for predicting no change", "least_change_taken_as_resolved": "7%"}, "dielectric constant κ": {"bar": "missed, with an error in a change of 37% (45% among films), against a bar of 15% and 90% for predicting no change", "least_change_taken_as_resolved": "57%"}, "Tauc gap": {"bar": "missed, with an error in a change of 23%, against a bar of 9% and 39% for predicting no change", "least_change_taken_as_resolved": "26%"}, "mean bond length": {"bar": "missed, with an error in a change of 2.7% among films, against a bar of 2% and 22% for predicting no change", "least_change_taken_as_resolved": "4%"}, "mean coordination number": {"bar": "missed, with an error in a change of 13% (15% among films), against a bar of 10% and 69% for predicting no change", "least_change_taken_as_resolved": "17%"}}}, "atoms_in_the_cell": {"Al": 4, "Ba": 12, "N": 36, "O": 20, "Si": 28}, "density_g_per_cm3": 3.812, "youngs_modulus_gpa": 98.313, "mean_coordination": 4.841, "mean_bond_length_angstrom": 2.176, "formation_energy_ev_per_atom": -1.87, "static_dielectric_constant": 10.129, "refractive_index": 1.89, "tauc_gap_ev": 4.091, "bulk_modulus_gpa": 82.119, "shear_modulus_gpa": 37.799, "electronic_dielectric_constant": 3.465, "hse06_gap_between_levels_at_gamma_ev": 3.688, "failures": [], "structure_from_the_learned_potential": {"cubic_cell_side_angstrom": 11.362, "positions_angstrom": {"Al": [[3.596, 9.936, 1.508], [1.84, 8.619, 4.02], [6.139, 3.699, 2.202], [1.801, 5.379, 4.051]], "Ba": [[10.966, 10.421, 6.132], [2.996, 0.546, 5.069], [2.389, 3.894, 7.424], [10.885, 3.193, 2.461], [7.354, 5.246, 5.523], [9.95, 4.591, 9.88], [1.524, 0.291, 9.503], [6.6, 10.012, 5.707], [7.213, 8.989, 1.797], [5.09, 10.778, 9.251], [1.53, 7.941, 10.301], [8.161, 7.94, 8.743]], "N": [[8.315, 2.011, 11.224], [5.54, 2.182, 10.994], [9.811, 6.283, 6.436], [6.331, 1.872, 2.17], [1.409, 1.156, 2.229], [6.077, 5.921, 7.9], [3.237, 6.084, 0.181], [6.561, 11.084, 0.281], [5.811, 3.427, 4.077], [8.395, 6.718, 0.006], [5.395, 6.774, 4.55], [2.234, 9.856, 2.76], [10.763, 10.202, 2.348], [3.743, 9.063, 11.275], [10.981, 3.805, 7.527], [10.11, 1.354, 8.991], [3.951, 0.5, 1.27], [4.517, 4.975, 2.398], [7.316, 1.597, 5.274], [1.671, 4.816, 2.373], [4.671, 7.999, 2.155], [9.618, 1.343, 6.656], [5.671, 6.705, 11.148], [0.508, 5.349, 5.286], [3.64, 7.248, 6.703], [0.046, 8.119, 4.414], [8.965, 9.6, 4.056], [5.867, 8.713, 7.886], [9.954, 1.066, 4.029], [0.913, 10.392, 0.294], [4.589, 4.32, 9.63], [9.589, 11.3, 11.29], [3.381, 4.784, 5.03], [9.498, 3.642, 5.059], [7.018, 4.306, 0.734], [7.208, 0.829, 8.055]], "O": [[5.292, 0.332, 4.077], [0.953, 1.447, 7.2], [4.903, 1.006, 6.726], [10.096, 8.719, 11.303], [2.366, 9.423, 8.17], [0.888, 7.66, 6.899], [2.329, 9.396, 5.555], [11.081, 6.301, 0.083], [9.782, 7.571, 2.228], [10.999, 2.541, 11.209], [7.257, 3.888, 9.486], [9.153, 10.283, 7.891], [3.145, 2.1, 9.536], [2.617, 7.033, 4.205], [6.811, 6.347, 2.266], [3.905, 6.919, 9.148], [8.287, 0.036, 2.162], [3.221, 3.225, 0.67], [3.417, 2.595, 3.233], [6.039, 3.297, 7.277]], "Si": [[5.278, 6.6, 2.901], [9.071, 1.987, 5.178], [5.014, 7.289, 7.876], [5.995, 4.378, 8.508], [11.252, 6.905, 5.748], [4.092, 2.9, 10.514], [10.226, 8.696, 3.344], [9.443, 11.076, 3.264], [9.899, 1.527, 10.658], [2.919, 1.753, 1.873], [10.65, 10.14, 0.517], [3.001, 4.906, 1.425], [4.227, 3.938, 3.835], [2.377, 8.44, 6.904], [4.418, 5.881, 10.286], [6.184, 1.681, 3.907], [8.057, 0.44, 0.575], [7.032, 5.99, 0.607], [3.892, 6.487, 5.205], [10.461, 4.629, 6.08], [9.874, 7.193, 0.605], [7.029, 3.076, 10.924], [1.109, 10.867, 1.953], [4.342, 7.644, 0.539], [10.848, 2.123, 7.555], [8.842, 0.529, 7.981], [5.576, 0.962, 0.924], [6.373, 1.682, 6.868]]}}, "structure_relaxed_by_dft": {"cubic_cell_side_angstrom": 11.361, "positions_angstrom": {"Al": [[3.603, 9.934, 1.511], [1.846, 8.616, 4.015], [6.124, 3.695, 2.21], [1.786, 5.379, 4.048]], "Ba": [[11.013, 10.444, 6.108], [3.06, 0.53, 5.089], [2.378, 3.918, 7.448], [10.876, 3.197, 2.437], [7.342, 5.232, 5.53], [9.944, 4.617, 9.849], [1.511, 0.294, 9.494], [6.633, 10.022, 5.743], [7.206, 8.982, 1.836], [5.079, 10.771, 9.254], [1.539, 7.956, 10.303], [8.175, 7.938, 8.721]], "N": [[8.31, 2.005, 11.193], [5.541, 2.172, 10.987], [9.802, 6.299, 6.453], [6.346, 1.867, 2.172], [1.398, 1.155, 2.214], [6.035, 5.901, 7.88], [3.222, 6.088, 0.178], [6.563, 11.069, 0.281], [5.785, 3.404, 4.077], [8.387, 6.717, 0.014], [5.38, 6.736, 4.559], [2.235, 9.853, 2.757], [10.765, 10.205, 2.354], [3.753, 9.073, 11.273], [10.982, 3.819, 7.525], [10.132, 1.363, 8.978], [3.954, 0.498, 1.27], [4.51, 4.966, 2.397], [7.317, 1.608, 5.292], [1.668, 4.805, 2.372], [4.659, 7.986, 2.164], [9.648, 1.341, 6.635], [5.664, 6.702, 11.152], [0.496, 5.364, 5.285], [3.626, 7.253, 6.705], [0.049, 8.124, 4.415], [8.963, 9.6, 4.052], [5.873, 8.702, 7.887], [9.9, 1.099, 3.99], [0.926, 10.369, 0.3], [4.576, 4.317, 9.644], [9.617, 11.319, 11.288], [3.355, 4.773, 5.031], [9.491, 3.656, 5.073], [7.007, 4.3, 0.738], [7.245, 0.824, 8.068]], "O": [[5.326, 0.306, 4.073], [0.984, 1.47, 7.188], [4.941, 0.941, 6.74], [10.071, 8.73, 11.311], [2.37, 9.428, 8.174], [0.873, 7.678, 6.908], [2.328, 9.394, 5.551], [11.08, 6.315, 0.057], [9.789, 7.568, 2.229], [10.999, 2.579, 11.187], [7.244, 3.899, 9.485], [9.203, 10.274, 7.866], [3.124, 2.103, 9.544], [2.606, 7.028, 4.206], [6.805, 6.345, 2.273], [3.894, 6.921, 9.147], [8.289, 0.009, 2.137], [3.222, 3.221, 0.671], [3.402, 2.584, 3.241], [6.011, 3.265, 7.294]], "Si": [[5.265, 6.585, 2.908], [9.063, 2.002, 5.176], [4.998, 7.286, 7.874], [5.97, 4.37, 8.508], [11.243, 6.921, 5.749], [4.092, 2.894, 10.517], [10.232, 8.699, 3.347], [9.432, 11.078, 3.257], [9.904, 1.546, 10.643], [2.913, 1.748, 1.873], [10.657, 10.144, 0.514], [2.995, 4.914, 1.422], [4.21, 3.931, 3.841], [2.37, 8.442, 6.905], [4.407, 5.882, 10.288], [6.198, 1.674, 3.91], [8.066, 0.433, 0.552], [7.021, 5.986, 0.611], [3.872, 6.472, 5.214], [10.458, 4.644, 6.081], [9.866, 7.197, 0.601], [7.024, 3.074, 10.919], [1.112, 10.86, 1.953], [4.341, 7.65, 0.543], [10.865, 2.134, 7.54], [8.878, 0.526, 7.972], [5.583, 0.956, 0.926], [6.395, 1.663, 6.887]]}}, "run_times": ["melt and quench on the learned potential PET-MAD-S 1.6 (with VASP's single points, to correct its pressure), 6 runs (98 to 105 atoms): 4,710 to 6,778 s each on 4 vCPUs (AMD EPYC).", "r²SCAN+rVV10 relaxation in VASP, 6 runs (98 to 105 atoms): 223 to 1,024 s each on 16 vCPUs (AMD EPYC, Intel Xeon).", "r²SCAN response to a field in VASP, 4 runs (98 to 100 atoms): 582 to 1,637 s each on 16 vCPUs (AMD EPYC, Intel Xeon).", "r²SCAN+rVV10 force constants in VASP, 4 runs (98 to 100 atoms): 335 to 1,420 s each on 16 vCPUs (AMD EPYC, Intel Xeon).", "r²SCAN+rVV10 elastic constants in VASP, 6 runs (98 to 105 atoms): 511 to 1,037 s each on 16 vCPUs (AMD EPYC, Intel Xeon).", "HSE06 levels in VASP, 4 runs (98 to 100 atoms): 147 to 226 s each on 16 vCPUs (AMD EPYC, Intel Xeon).", "r²SCAN optical spectrum in VASP, 4 runs (98 to 100 atoms): 392 to 552 s each on 16 vCPUs (AMD EPYC, Intel Xeon)."]}